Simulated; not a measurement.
{"formula": "Ca3ZnIn3", "space_group": "C2/m", "property": "plasma frequency and Fermi velocity", "method": {"name": "r²SCAN", "program": "The DFT code and BoltzTraP2 26.3.1", "known_error": "In our tests on 28 metals, its plasma frequencies missed the measured ones by 13% in the median and were mostly too high, most of all in the magnets Fe and FeSn, at 1.7 and 2.6 times the measured."}, "notes": ["BoltzTraP2 interpolated the bands from 1093 irreducible k-points. The sums over the Fermi surface are at 300 K, without spin–orbit coupling. The plasma frequency is Drude's, unscreened. All electrons are taken to have one mean free path λ, which isn't calculated. Correlations that make electrons heavier are left out."], "structure": {"cell": {"a": 11.555, "b": 4.565, "c": 15.743, "beta": 109.4}, "sites": [["Ca", "4i", 0.035, 0, 0.3877], ["Ca", "4i", 0.1055, 0, 0.9203], ["Ca", "4i", 0.2451, 0, 0.2327], ["Zn", "4i", 0.2601, 0, 0.6089], ["In", "4i", 0.3587, 0, 0.4567], ["In", "4i", 0.3876, 0, 0.9219], ["In", "4i", 0.4668, 0, 0.7617]], "relaxed_in": "r²SCAN", "starting_structure": "a calculated one from the Alexandria database"}, "values": {"plasma_frequency_eV": 3.38, "rms_fermi_velocity_1e5_m_per_s": 4.8, "resistivity_times_mean_free_path_1e-16_ohm_m2": 22.1, "lowest_plasma_frequency_eV": 2.14, "highest_plasma_frequency_eV": 4.87, "resistivity_times_mean_free_path_along_best_axis_1e-16_ohm_m2": 11.4, "resistivity_times_mean_free_path_along_worst_axis_1e-16_ohm_m2": 45.2}, "ground_state": {"method": "r²SCAN", "program": "dft", "energy_above_hull_meV_per_atom": 39, "magnetic_order": "none"}, "notes_on_the_results": {"notes": ["The plasma frequency is 4.87 eV along b, 2.44 at 7° from the normal to the bc plane and 2.14 at 7° from c, with a root mean square of 3.38. On their own k-mesh, these sums have 0.53 states per eV and atom at the Fermi level.", "The resistivity times λ is 11.4 × 10⁻¹⁶ Ω m² along b, 38.7 at 3° from the normal to the bc plane and 45.2 at 3° from c, with a harmonic mean of 22.1."]}, "run_times": {"this_property": ["r²SCAN single point with band energies, 7 runs (14 atoms, 120 k-points): from 12 s (bands at 64 k-points) to 94 s (bands at 1,093 k-points) on 16 vCPUs, summing to 6.0 min.", "BoltzTraP2, band interpolation and Boltzmann transport, 4 runs (14 atoms, 8 bands): from 2 s (64 irreducible k-points) to 6 s (1,093 irreducible k-points) on 4 vCPUs (AMD EPYC), summing to 14 s.", "Together these used 96 vCPU-minutes."]}}